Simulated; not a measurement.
{"formula": "BiIn2GaS6", "space_group": "P2_1/m", "property": "point defect", "of": {"defect": "Ga on In's site", "site": ["In", "2e", 0.2401, 0.25, 0.7764]}, "method": {"name": "HSE06 supercell at one k-point, with the atoms held where r²SCAN+rVV10 left them after a search in PBEsol, and corrected for its size", "program": "VASP 6.6.1, with our DFT code for the band gap and the permittivities, and pydefect 0.10.1 for the correction", "known_error": "This sort of defect wasn't checked systematically, but donors' levels deeper than 0.1 eV were 0.3 eV from measured ones on average, and anion vacancies' 0.5 eV; it binds localised holes less deeply than our study in r²SCAN, by up to 2 eV in the widest gaps."}, "notes": ["Charges from +2 to −2 were calculated, in a supercell of 60 atoms whose images lie 11.2 Å apart. There, at one mean-value k-point, away from Γ, VASP relaxed 17 defect structures with PBEsol, and then, with r²SCAN+rVV10, the best at each charge that the defect held. A relaxation stops, often at its first step in the second functional, once it is predicted to gain under 4 meV more in the first or 8 meV in the second, and that gain is counted. One that runs out of steps may have up to 50 meV left. The size correction (after Kumagai and Oba) uses a static permittivity of 13 to 25 by axis. Of two sites it is on the one that is lowest at a charge of 0, by 0.04 eV in PBEsol. Its other charges were started only there, and on another site its levels may differ.", "An electron that might trap itself beside it wasn't sought. Only the nearest neighbours are listed, so longer bonds may be left out.", "The remaining notes are on the crystal's structure and ground state.", "Without spin–orbit coupling, the gap in r²SCAN+rVV10 of a compound of Pb, Bi or Po can be far wider than the real one, as it is in PbTe and Bi₂Te₃.", "With spin–orbit coupling a gap in r²SCAN+rVV10 is usually too narrow, so it needn't be nearer the real one than the gap without."], "caution": "Some of these results are doubtful; see the notes after them.", "values": {"host_band_gap_eV": 2.72, "stable_charges": [0, -1], "transition_levels": [{"charges": "0/-1", "above_valence_band_eV": 2.7, "below_conduction_band_eV": 0.02}]}, "structure": {"cell": {"a": 11.186, "b": 3.8, "c": 12.283, "beta": 116.81}, "sites": [["Bi", "2e", 0.0936, 0.25, 0.388], ["In", "2e", 0.2401, 0.25, 0.7764], ["In", "2e", 0.4498, 0.25, 0.3563], ["Ga", "2e", 0.6666, 0.25, 0.9058], ["S", "2e", 0.0109, 0.25, 0.7803], ["S", "2e", 0.2381, 0.25, 0.1309], ["S", "2e", 0.4584, 0.25, 0.7336], ["S", "2e", 0.6418, 0.25, 0.0769], ["S", "2e", 0.656, 0.25, 0.5688], ["S", "2e", 0.8593, 0.25, 0.396]], "relaxed_in": "r²SCAN+rVV10", "starting_structure": "a calculated one from the Materials Project"}, "ground_state": {"method": "r²SCAN+rVV10", "program": "our DFT code", "energy_above_hull_meV_per_atom": 0, "magnetic_order": "none"}, "notes_on_the_results": {"notes": ["VASP then ran HSE06 on five of the defect's structures and on the perfect cell, with the atoms held. Those are the states that were stable in r²SCAN or might become so, and the hybrid hasn't tested any other charge. The valence-band top is the perfect cell's highest level, moved by r²SCAN's step from its k-point to the true top, and the gap of 2.7 eV is HSE06's by our DFT code. These values leave out spin–orbit coupling, which narrows the ground state's gap by 0.31 eV.", "As the Fermi level rises through the gap, the defect's charge goes from 0 to −1. (0/−1) lies 2.70 eV above the valence-band top and 0.02 eV below the conduction-band bottom. No positive state was found to be stable in the gap (though the crossing (+1/0) lies only 0.05 eV inside the valence band).", "Counting from the valence-band top, the study from r²SCAN+rVV10's energies, in the same gap, has (+1/0) at 0.10 eV; (0/−1) at 2.64 eV. That study's energy at a charge of +1 isn't plain r²SCAN's, whose self-interaction tends to spread a carrier. The trapped hole's energy is taken from its orbital, as calculated in the same structure without that carrier.", "At a charge of 0, it has 6 S at 2.39 to 2.69 Å, where In had 6 S at 2.54 to 2.72 Å. At a charge of −1, with one unpaired electron and 45% of the atoms' spin on one Ga, it has 6 S at 2.46 to 2.84 Å, where In had 6 S at 2.54 to 2.72 Å.", "The level (0/−1) lies so near the conduction-band bottom that the charge −1 may not be stable. In such a compound of Bi, HSE06's gap may be too wide as well as too narrow, and the levels' depths err with it."]}, "run_times": {"this_property": ["Our DFT code, r²SCAN single point, 2 runs (20 atoms): 8 s (24 k-points) and 22 s (84 k-points) on 4 vCPUs (AMD EPYC 9R45).", "Our DFT code, r²SCAN single point with band energies, 5 runs (20 atoms): from 17 s (24 k-points, bands at 45 k-points) to 27 s (24 k-points, bands at 57 k-points) on 4 vCPUs, summing to 1.8 min.", "Our DFT code, HSE06 single point with band energies (20 atoms, 20 k-points, bands at 5 k-points): 2.4 min on 32 vCPUs (AMD EPYC).", "Our DFT code, r²SCAN DFPT Γ-point phonons, permittivity and Born charges with their ground state (20 atoms, 40 k-points, further k-points of its own for the field's response): 2.2 min on 16 vCPUs (Intel Xeon).", "pydefect, finite-size charge corrections, 24 runs: 2 to 7 s each on 4 vCPUs, summing to 72 s.", "Its runs, timed or not, include those on the perfect crystal, and the semilocal search for the defect's structures."]}}